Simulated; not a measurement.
{"step": "CH3CH2I* → C2H5* + I*", "covered_by": "acac*, 4 in the cell, or 2.5 a nm²", "abbreviations": {"acac": "acetylacetonate, C5H7O2"}, "face": "Ru(0001)", "about": "Part of a network of reactions for the thermal atomic layer deposition of Ru on itself. The slab was cut from the crystal at rev-vdW-DF2's lattice (a = 2.711, c = 4.276 Å), and is 6.4 Å thick, with its lowest 50% of atoms held. In rev-vdW-DF2's tests of this slab with Cl, CO and an adatom, a finer k-mesh than the energies' moved an energy of adsorption by up to 0.01 eV (0.5%), a wider cell (where the site was the same) by 0.01 eV (0.6%), and more held layers by 0.07 eV (3.3%), where the percentages are of those energies' mean size.", "method": "Plane-wave PAW DFT in our DFT code. rev-vdW-DF2 made the structures and vibrations, from starts that learned potentials proposed, and r²SCAN+rVV10, optB88-vdW and RPBE are single points on those structures. optB88-vdW is close kin to rev-vdW-DF2, so their agreement shows little. RPBE has no dispersion, so it binds large fragments too weakly, to the slab and to each other. A star marks what is adsorbed. Energies are electronic, with no zero-point energy unless they say so. PET-MAD ran with D3 dispersion. The slab is Ru100, with its lowest 50 atoms held, in a cell of 1.59 nm² by 25 Å, with a dipole correction. Its k-mesh is 2×2 shifted for structures and 3×3 shifted for energies, which are extrapolated from a Gaussian smearing of 0.2 eV. Each energy had a search for lower electronic states. rev-vdW-DF2's also tested for a magnet, and the other methods have spin only where it found one. In a bond or a structure the slab's atoms are marked (s) and the layer's (l), and z is from the slab's highest atom under the layer alone. Atoms count as bonded within 1.22 times the sum of their covalent radii plus 0.1 Å, and hollows of different stacking aren't told apart. Wavenumbers are with the slab held still, so by the reduced mass the stretch of a bond to one of its atoms is too low, by up to about half where that atom is much the lighter. The layer is held still too, so the stretch of a heavy atom's bond to one of its light atoms can be several times too low. The layer's copies are spectators, and whatever the equation names is added to them. Every structure has that same count, which stay whole on the slab but are arranged anew, and its energy is taken against the layer alone, as its own search arranged it, which needn't be the lowest way. What is added can squeeze the spectators into the rest of a small cell, which can cost more than on a wide face at this coverage. Only a metal atom that is added, bare or in a complex, may bond to spectators, and not if one of its ligands is their like. Any other bond to one counts as another species, and so as another step. Whether such a layer would form, or last at a process's temperature, isn't tested here. Each reactant and product is at its lowest found, in a cell of its own with the whole layer.", "the_layer_alone_in_rev-vdW-DF2": {"copies_by_their_bonds": {"C to 1 Ru (×2); O to 1 Ru (×2)": 2, "C to 1 Ru (×3); O to 1 Ru; O to 2 Ru": 1, "C to 1 Ru; H to 1 Ru (×2); O to 1 Ru (×2)": 1}}, "search": "The learned potential PET-MAD began 18 scans and 40 guesses with the bonds half made, tried tops in 112 further arrangements of the spectators, and refined the lowest. DFT tried 2 of its lowest paths, and a lower one may exist. Moves between sites, of the spectators too, are taken to be faster than the step.", "known_errors": ["Against 15 barriers of small molecules on Ru, Rh, Ir and NiAl, derived from measurements (three are those of functionals that match molecular beams, one of them RPBE), the mean absolute error was 0.41 eV (46% of the mean size) in rev-vdW-DF2, 0.50 (55%) in r²SCAN+rVV10, 0.35 (39%) in optB88-vdW and 0.16 (18%) in RPBE. On average rev-vdW-DF2 put the 7 from the gas 0.56 eV (77%) too low, the 5 splittings on the surface 0.29 eV (31%) too low and the 3 recombinations 0.28 eV (22%) too high. In rev-vdW-DF2, 29 differences between them of over 0.2 eV (0.87 on average) were 58% off, and 86% had the right sign. So rev-vdW-DF2 missed our pass mark (0.2 eV and 25%, with differences under 50% off and 85% right in sign). RPBE met it. Trends between faces are barely tested. No measured case had a halogen, a precursor or a large ligand, or was on Mo or a silicide.", "That check is of clean faces. Among spectators only two values were checked, water's binding among O on Ru and CO's barrier to burning among O on Rh (with 0.44 of a layer, against the measured 0.5), and the mean absolute error was 0.18 eV (20% of the mean size) in rev-vdW-DF2, 0.33 (37%) in r²SCAN+rVV10, 0.18 (21%) in optB88-vdW and 0.27 (30%) in RPBE. These are too few for a pass.", "A lower arrangement may exist. A fragment that is no step's reactant has seldom had such a start.", "Of 161 random states and tops on covered faces, a search twice as long from another seed found one lower by over 0.1 eV for 29 (18%), by 1.12 eV at most, and only a higher one for 25. It found one for 1 of the 2 that had none.", "In 14 random cases with no spin in the narrower cells, VASP's r²SCAN+rVV10 gave the saddles' heights over their two ends within 0.008 eV of this program's on average (1.0% of their mean size), and 0.04 eV at worst."], "outcome": "The top is a saddle that was converged on DFT's forces, with a negative curvature along its mode. DFT relaxations from its two sides gave the structures before and after it. Those could stop at 0.05 eV/Å, so either may be a shelf and no true minimum.", "top_above_the_reactants_eV": {"covered": {"rev-vdW-DF2": 0.41, "r²SCAN+rVV10": 0.22, "optB88-vdW": 0.41, "RPBE": 0.58, "range": "0.36 eV, 89% of their mean size (0.19 eV without RPBE)"}, "clean": {"rev-vdW-DF2": 0.1, "r²SCAN+rVV10": 0.13, "optB88-vdW": 0.11, "RPBE": 0.16}}, "top_above_the_free_molecule_eV": {"covered": {"rev-vdW-DF2": -1.2, "r²SCAN+rVV10": -1.48, "optB88-vdW": -1.11, "RPBE": 1.32, "range": "2.80 eV, 219% of their mean size (0.37 eV without RPBE)", "signs": "differ, but only by RPBE's"}, "clean": {"rev-vdW-DF2": -1.33, "r²SCAN+rVV10": -1.51, "optB88-vdW": -1.28, "RPBE": -0.28}}, "top_above_the_products_eV": {"covered": {"rev-vdW-DF2": 1.17, "r²SCAN+rVV10": 1.07, "optB88-vdW": 1.48, "RPBE": 2.64, "range": "1.57 eV, 99% of their mean size (0.41 eV without RPBE)"}, "clean": {"rev-vdW-DF2": 1.74, "r²SCAN+rVV10": 1.97, "optB88-vdW": 1.63, "RPBE": 1.49}}, "reaction_energy_eV": {"covered": {"rev-vdW-DF2": -0.76, "r²SCAN+rVV10": -0.85, "optB88-vdW": -1.07, "RPBE": -2.06, "range": "1.30 eV, 110% of their mean size (0.31 eV without RPBE)", "signs": "agree"}, "clean": {"rev-vdW-DF2": -1.63, "r²SCAN+rVV10": -1.84, "optB88-vdW": -1.51, "RPBE": -1.32}}, "rise_of_the_top_from_the_clean_face_eV": {"rev-vdW-DF2": 0.12, "r²SCAN+rVV10": 0.03, "optB88-vdW": 0.18, "RPBE": 1.6, "range": "1.57 eV, 325% of their mean size (0.15 eV without RPBE)", "signs": "too near zero to tell"}, "rates": {"about": "By transition-state theory, at kT/h over the highest in free energy of the top and the two sides, with no tunnelling, diffusion or count of equivalent paths. Where two fragments meet, a constant is per site, and is to be multiplied by both coverages. The adsorbate's atoms vibrate harmonically on a rigid slab, with imaginary modes and those under 50 cm⁻¹ raised to that, which understates the entropy of what is loosely bound. They leave out the layer's own vibrations and the entropy of its arrangements.", "°C": [200, 300, 400], "forward": {"rev-vdW-DF2_zero_point_change_to_the_top_eV": -0.07, "rev-vdW-DF2_prefactor_over_the_top_at_300_°C_per_s": "4.6e+12", "log10_rate_constant_per_s": {"rev-vdW-DF2": [9.0, 9.7, 10.2], "r²SCAN+rVV10": [11.0, 11.4, 11.6], "optB88-vdW": [9.0, 9.7, 10.2], "RPBE": [7.2, 8.2, 8.9], "range": [3.8, 3.2, 2.7], "range_without_RPBE": [2.0, 1.7, 1.4]}}, "backward": {"rev-vdW-DF2_zero_point_change_to_the_top_eV": -0.02, "rev-vdW-DF2_prefactor_over_the_top_at_300_°C_per_s": "2.0e+13", "log10_rate_constant_per_s": {"rev-vdW-DF2": [0.9, 3.1, 4.7], "r²SCAN+rVV10": [2.0, 4.0, 5.5], "optB88-vdW": [-2.3, 0.5, 2.4], "RPBE": [-14.7, -9.8, -6.3], "range": [16.7, 13.8, 11.8], "range_without_RPBE": [4.3, 3.5, 3.1]}}, "from_the_gas": {"about": "Of an ideal gas that is trapped at every collision, and then either leaves or takes this step, on 15 sites a nm². It assumes a free way to where the path begins, which may be a ready hole in the layer, so the real chance may be orders of magnitude lower.", "collisions_per_site_and_s_at_10_Pa": [6500.0, 5900.0, 5400.0], "log10_chance_per_collision_if_the_way_in_is_free": {"rev-vdW-DF2": [0.0, 0.0, 0.0], "r²SCAN+rVV10": [0.0, 0.0, 0.0], "optB88-vdW": [0.0, 0.0, 0.0], "RPBE": [-17.7, -15.2, -13.3], "range": [17.7, 15.2, 13.3], "range_without_RPBE": [0.0, 0.0, 0.0]}}}, "in_rev-vdW-DF2": {"apart": {"CH3CH2I*": "I to 2 Ru", "C2H5*": "C to 3 Ru; H to 1 Ru", "I*": "I to 3 Ru"}, "along_the_path": {"before": {"eV_against_the_top_on_the_structures_mesh": -0.45, "parting_C5–I8_Å": 2.28, "bonded": "I to 2 Ru"}, "top": {"eV_against_the_top_on_the_structures_mesh": 0.0, "parting_C5–I8_Å": 2.85, "bonded": "I to 3 Ru"}, "after": {"eV_against_the_top_on_the_structures_mesh": -1.19, "parting_C5–I8_Å": 3.66, "bonded": "C to 1 Ru; I to 3 Ru"}}, "at_the_top": {"bonds_to_the_slab_Å": {"I8–Ru(s)": [2.63, 2.7, 2.89]}, "own_bonds_Å": {"C1–H2": 1.1, "C1–H3": 1.11, "C1–H4": 1.1, "C1–C5": 1.49, "C5–H6": 1.1, "C5–H7": 1.09}, "bader_charge_e": -0.09, "bader_charges_e": {"C1": 0.03, "H2": -0.01, "H3": 0.0, "H4": 0.04, "C5": -0.12, "H6": 0.03, "H7": 0.01, "I8": -0.08}, "work_function_eV": {"the_layer_alone": 3.63, "with_it": 3.87}, "moment_of_the_cell_μB": 0.72, "wavenumbers_cm-1": "267i 58 80 90 98 131 157 186 221 430 731 800 950 1041 1151 1337 1377 1406 1426 2855 2936 2951 2996 3092", "to_the_nearest_spectators_Å": ["H6–H(l) 2.16", "H6–O(l) 2.44", "I8–H(l) 2.86"], "structure_Å": "C1 0.00 0.00 3.94; H2 -0.78 -0.23 4.68; H3 0.87 0.42 4.48; H4 0.35 -0.94 3.49; C5 -0.48 0.96 2.91; H6 0.25 1.32 2.17; H7 -1.23 1.71 3.18; I8 -2.68 -0.66 2.08; Ru(s) -1.68 -1.54 -0.19; Ru(s) -3.00 0.83 -0.15; Ru(s) -4.34 -1.51 -0.12; H(l) 2.27 1.83 2.75; O(l) 1.90 -0.38 1.60; H(l) -4.37 1.63 2.44"}}, "notes": ["Some of the clean face's values are from a cell of another width.", "The top's structure and vibrations were found without spin. Its single point has spin, which lowers it by 0.03 eV in rev-vdW-DF2.", "In RPBE the reactant lies above the free molecule at this structure, so barriers and rates from that state mean little there."], "doubts": ["The barrier to getting through the layer from the gas has no estimate here, and may be what limits this step."], "run_times": ["a search for a fragment's layers with the learned potential PET-MAD (226 atoms): 8,138 s on 16 vCPUs (AMD EPYC).", "anneals by molecular dynamics, and relaxations with a learned potential, and not DFT (156 atoms): 108 s on one shared H100.", "relaxations with a learned potential, and not DFT (156 atoms): 3 s on one shared H100.", "rev-vdW-DF2 relaxation of a slab in our DFT code, 4 runs (156 atoms): 301 to 1,219 s each on 16 vCPUs (AMD EPYC).", "a run of our DFT code that needed more memory (156 atoms): 382 s on 16 vCPUs (AMD EPYC).", "rev-vdW-DF2 single point on a slab in our DFT code, with a search for lower electronic states (156 atoms): 546 s on 32 vCPUs (AMD EPYC).", "a search for a fragment's poses with the learned potential PET-MAD (108 atoms): 499 s on 16 vCPUs (AMD EPYC).", "a search for a step's saddles with the learned potential PET-MAD, 2 runs (108 to 164 atoms): 1,886 to 3,823 s each on 16 vCPUs (Intel Xeon).", "a search for a fragment's poses among spectators with the learned potential PET-MAD (164 atoms): 1,821 s on 16 vCPUs (Intel Xeon).", "rev-vdW-DF2 search for a saddle and its ends in our DFT code, with the learned potential PET-MAD choosing the steps (164 atoms): 1,424 s on 16 vCPUs (AMD EPYC).", "rev-vdW-DF2 single point on a slab in our DFT code, with a search for lower electronic states, 3 runs (156 to 164 atoms): 96 to 1,187 s each on 16 vCPUs (AMD EPYC).", "r²SCAN+rVV10 single point on a slab in our DFT code, with a search for lower electronic states (156 atoms): 575 s on 16 vCPUs (AMD EPYC).", "optB88-vdW single point on a slab in our DFT code, with a search for lower electronic states (156 atoms): 174 s on 16 vCPUs (AMD EPYC).", "RPBE single point on a slab in our DFT code, with a search for lower electronic states (156 atoms): 143 s on 16 vCPUs (AMD EPYC).", "r²SCAN+rVV10 single point on a slab in our DFT code, with a search for lower electronic states (164 atoms): 630 s on 32 vCPUs (AMD EPYC).", "optB88-vdW single point on a slab in our DFT code, with a search for lower electronic states (164 atoms): 325 s on 32 vCPUs (AMD EPYC).", "RPBE single point on a slab in our DFT code, with a search for lower electronic states (164 atoms): 236 s on 32 vCPUs (AMD EPYC).", "rev-vdW-DF2 force constants of an adsorbate by finite differences in our DFT code, 2 runs (164 atoms): 1,493 to 3,642 s each on 16 vCPUs (Intel Xeon)."]}